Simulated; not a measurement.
{"molecule": "Ru(MeCp)", "what": "How (methylcyclopentadienyl)ruthenium ionises, takes up an electron and breaks into ions, in the gas", "formula": "C6H7Ru", "ligands": {"MeCp": "methylcyclopentadienyl"}, "about": "Each species is calculated as one molecule in vacuum, in its lowest form found. Molecules are chosen to fill series, and some have never been made.", "series": ["The ions of M(MeCp), in the gas", "The ions of RuX, in the gas", "Ions by the loss of MeCp from M(MeCp), in the gas", "Ions by the loss of X from RuX, in the gas"], "method": {"program": "PySCF 2.15.1, with density fitting. Our own code converges most of its orbitals, by direct minimisation, moves the atoms, and does some of its sums in a faster order.", "structures": "Relaxed in ωB97X-D3(BJ) and def2-TZVP (def2-SVP on C and H past 12 atoms), with core potentials beyond Kr, and with diffuse s and p functions for an anion. Differences of its forces gave the harmonic vibrations. Hirshfeld's charges and spins rest on spherical, spin-restricted Hartree–Fock atoms in their ground configurations, with fractional fillings.", "search": "A neutral's shapes, conformers and spins were searched with the learned potential OrbMol-v2, and then with DFT. Each ion was relaxed in its likely spins, first in def2-SVP, from the neutral's structure, from forms that the potential proposed and, with up to 8 atoms, from stretched and bent ones. It's the lowest form that any start reached, even if its bonds changed. Other isomers weren't searched for, and may lie lower.", "energies": "Differences of single points on those structures, with all electrons and scalar relativity (X2C), in x2c-TZVPPall with diffuse s, p and d functions (on H, x2c-TZVPall with a diffuse s). Each electronic state is the lowest found in ωB97X-D3(BJ), and the other methods start from it. Open shells are unrestricted, and so is a singlet where that was found to lower it. The main method is ωB97M-V, whose VV10 term is added after convergence, and B2GP-PLYP is a double hybrid. Each species has the spin that is lowest in ωB97M-V, unless all three other functionals put another lower. PBE0, and r²SCAN more so, tend to spread a hole or an extra electron too widely, which makes such ions too stable. An anion counts only if it holds its electron, in ωB97M-V and at its own structure, since the energy of one that doesn't depends on the basis.", "CCSD(T)": "On BHandHLYP's determinant of the same state, in x2c-QZVPPall with diffuse s to f functions (on H, x2c-TZVPPall with diffuse s and p). The empty orbitals are cut to the natural ones with fillings over about 10⁻⁴, and MP2 adds the rest. The valence is correlated, with the outer core of groups 1 to 12 and the filled d shell of groups 13 and 14. It isn't extrapolated to a complete basis.", "shared_terms": "Every method's value includes the same spin–orbit shift, from two-component X2C with Boettger's screening, in a split-valence basis, with 30% exact and 70% non-collinear Slater exchange, whose spin part is scaled where a transition metal's spin would otherwise change. In tests that scaling itself lowered a state by up to 0.14 eV (2% of an ionisation energy), and which states had it isn't recorded. The shift can also miss much of a degenerate level's lowering, which matters most in small radicals of heavy metals. Adiabatic values and thresholds are for 0 K, with the same unscaled zero-point energies. Vertical ones have none. An affinity is positive where the anion lies below the neutral.", "neutrals_whose_search_was_refined_in_PBE0-D3(BJ)_in_dft": ["Ru(MeCp)", "MeCp"]}, "checks_against_measurements": ["On 24 measured vertical ionisation energies of transition metals' compounds (d⁰ and d¹⁰ halides and oxides, metallocenes and two carbonyls), ωB97M-V is off by a mean of 0.22 eV (2.3%), which passes the limit of 5% that was set beforehand, as do its trends. Its mean signed error is -0.7%, and its largest is 0.64 eV. Its differences between related molecules are 32% off, and 27 of the 30 that are clearly not zero have the right sign. The other methods' mean errors are PBE0-D3(BJ) 3.5% on 24, r²SCAN-D4 4.2% on 24, B2GP-PLYP-D3(BJ) 4.2% on 24, CCSD(T) 1.6% on 16.", "On 23 measured adiabatic ionisation energies of transition metals' compounds (small oxides, carbonyls, Cp compounds and three monofluorides), ωB97M-V is off by a mean of 0.22 eV (2.9%), which passes the limit of 5% that was set beforehand, as do its trends. It had no case like this one, so this counts as unchecked.", "On 36 measured adiabatic electron affinities of transition metals' compounds (mostly oxides and carbonyls, with only two halides), ωB97M-V is off by a mean of 0.20 eV (9.8%), which passes the limit of 12% that was set beforehand, as do its trends. It had no case like this one, so this counts as unchecked.", "On 14 measured vertical detachment energies (two thirds of them of metal halides' closed-shell anions), ωB97M-V is off by a mean of 0.13 eV (2.7%), but that is too few to judge. It gave no value for 1 more. Its mean signed error is -2.0%, and its largest is 0.22 eV. Its differences between related molecules are 17% off, and 5 of the 5 that are clearly not zero have the right sign. The other methods' mean errors are PBE0-D3(BJ) 11.1% on 14, r²SCAN-D4 15.0% on 14, B2GP-PLYP-D3(BJ) 5.4% on 14, CCSD(T) 1.2% on 14.", "On 16 measured thresholds of dissociative ionisation (of halomethanes, three hydrides and three carbonyls), ωB97M-V is off by a mean of 0.25 eV (2.1%), which passes the limit of 3% that was set beforehand, as do its trends. It had no case like this one, so this counts as unchecked.", "Vertical affinities and the other thresholds have no check of their own."], "check_of_the_search": "120 of these molecules, of up to 25 atoms, were drawn at random and calculated again from other starts, with twice the search. Of 63 main-group ones, 59 kept their ionisation energies and adiabatic affinity within 0.05 eV (about 0.5% of an ionisation energy), and in 1 a value changed by over 0.2 eV or only one search found the ion. Of 57 with a transition metal, 54 kept their ionisation energies and adiabatic affinity within 0.05 eV (about 0.5% of an ionisation energy), and in none a value changed by over 0.2 eV or only one search found the ion.", "check_in_a_second_code": "Psi4 1.11 repeated ωB97M-V's single points for 56 small molecules drawn at random, from its own first guess and with no search for the electronic state. Of 99 adiabatic ionisation energies and affinities, 88 agree within 0.02 eV (about 0.2% of an ionisation energy, or 1% of an affinity), and 9 differ by over 0.1 eV. In 8 of those Psi4's total energies are the higher, as they would be if it stopped in a higher state. The median difference is 0.3 meV. ", "doubts": ["One determinant may give only part of the spin–orbit lowering of the free Ru, so thresholds that produce it may be too high.", "One determinant may give only part of the spin–orbit lowering of the free Ru⁺, so thresholds that produce it may be too high.", "One determinant may give only part of the spin–orbit lowering of the free Ru⁻, so thresholds that produce it may be too high.", "Some of these results are doubtful; see the notes after them."], "ionisation": {"vertical_ionisation_energy": {"eV": {"ωB97M-V": 5.58, "PBE0-D3(BJ)": 5.6, "r²SCAN-D4": 5.6, "B2GP-PLYP-D3(BJ)": 5.47, "CCSD(T)": 5.51}, "agreement": "They agree on its sign, and span 0.13 eV (2% of ωB97M-V's).", "of_which_eV": {"spin–orbit": 0.01}}, "adiabatic_ionisation_energy": {"eV": {"ωB97M-V": 5.55, "PBE0-D3(BJ)": 5.54, "r²SCAN-D4": 5.54, "B2GP-PLYP-D3(BJ)": 5.42, "CCSD(T)": 5.49}, "agreement": "They agree on its sign, and span 0.13 eV (2% of ωB97M-V's).", "of_which_eV": {"zero-point": 0.08, "spin–orbit": 0.01}}, "the_ion's_relaxation_from_the_neutral's_structure_in_ωB97M-V_eV": -0.11, "the_orbital_that_is_emptied_in_ωB97M-V": {"percent_on": {"Ru 4d": 60, "C 2p": 35, "beyond the free atoms' filled and partly filled shells": 5}, "rms_radius_Å": 1.7, "without_that_electron_it_is_a": "singlet"}}, "attachment": {"vertical_electron_affinity": {"eV": {"ωB97M-V": 0.32, "PBE0-D3(BJ)": 0.47, "r²SCAN-D4": 0.61, "B2GP-PLYP-D3(BJ)": 0.47, "CCSD(T)": 0.6}, "agreement": "They agree on its sign, and span 0.29 eV (91% of ωB97M-V's).", "of_which_eV": {"spin–orbit": 0.01}}, "adiabatic_electron_affinity": {"eV": {"ωB97M-V": 0.36, "PBE0-D3(BJ)": 0.5, "r²SCAN-D4": 0.64, "B2GP-PLYP-D3(BJ)": 0.5, "CCSD(T)": 0.63}, "agreement": "They agree on its sign, and span 0.28 eV (78% of ωB97M-V's).", "of_which_eV": {"zero-point": 0.03, "spin–orbit": 0.01}}, "anion's_vertical_detachment_energy": {"eV": {"ωB97M-V": 0.33, "PBE0-D3(BJ)": 0.48, "r²SCAN-D4": 0.62, "B2GP-PLYP-D3(BJ)": 0.48, "CCSD(T)": 0.61}, "agreement": "They agree on its sign, and span 0.29 eV (88% of ωB97M-V's).", "of_which_eV": {"spin–orbit": 0.01}}, "the_ion's_relaxation_from_the_neutral's_structure_in_ωB97M-V_eV": -0.01, "the_extra_electron's_orbital_in_the_relaxed_anion_in_ωB97M-V": {"percent_on": {"Ru 5s": 79, "beyond the free atoms' filled and partly filled shells": 16}, "rms_radius_Å": 2.8, "without_that_electron_it_is_a": "doublet"}}, "breaking": {"a_threshold_is": "The least energy that an electron has to bring, for two parts at rest in their lowest forms. An ion can appear later than that, since no barrier or rate of breaking is calculated, and attachment happens only at the molecule's resonances, which aren't calculated either. A negative threshold means that the step gives out energy. To break a bond into neutrals or an ion pair, an electron usually has to excite the molecule first, which can take several eV more than the energy given. Only the breaks that are listed were calculated, and another, such as one within a ligand or the loss of H2 or HX, may need less.", "breaks": [{"parts": [{"species": "Ru", "name": "ruthenium atom", "spins": {"Ru": "quintet", "Ru⁺": "quartet", "Ru⁻": "quartet"}, "in_ωB97M-V_eV": {"adiabatic ionisation energy": 6.88, "adiabatic electron affinity": 0.95}}, {"species": "MeCp", "name": "methylcyclopentadienyl radical", "spins": {"MeCp": "doublet", "MeCp⁺": "triplet", "MeCp⁻": "singlet"}, "in_ωB97M-V_eV": {"adiabatic ionisation energy": 8.0, "adiabatic electron affinity": 1.6}}], "thresholds": [{"bond dissociation energy at 0 K": "Ru(MeCp) → Ru + MeCp", "eV": {"ωB97M-V": 3.25, "PBE0-D3(BJ)": 3.02, "r²SCAN-D4": 3.07, "B2GP-PLYP-D3(BJ)": 3.41, "CCSD(T)": 3.4}, "agreement": "They agree on its sign, and span 0.39 eV (12% of ωB97M-V's).", "of_which_eV": {"zero-point": -0.08, "spin–orbit": -0.01}}, {"dissociative ionisation": "e⁻ + Ru(MeCp) → Ru⁺ + MeCp + 2 e⁻", "eV": {"ωB97M-V": 10.14, "PBE0-D3(BJ)": 10.34, "r²SCAN-D4": 10.59, "B2GP-PLYP-D3(BJ)": 10.57, "CCSD(T)": 10.62}, "agreement": "They agree on its sign, and span 0.48 eV (5% of ωB97M-V's).", "of_which_eV": {"zero-point": -0.08, "spin–orbit": -0.16}, "dissociation_energy_of_Ru(MeCp)⁺_into_these_in_ωB97M-V_eV": 4.58}, {"dissociative ionisation": "e⁻ + Ru(MeCp) → Ru + MeCp⁺ + 2 e⁻", "eV": {"ωB97M-V": 11.26, "PBE0-D3(BJ)": 10.93, "r²SCAN-D4": 10.92, "B2GP-PLYP-D3(BJ)": 11.29, "CCSD(T)": 11.48}, "agreement": "They agree on its sign, and span 0.56 eV (5% of ωB97M-V's).", "of_which_eV": {"zero-point": -0.05, "spin–orbit": -0.01}, "dissociation_energy_of_Ru(MeCp)⁺_into_these_in_ωB97M-V_eV": 5.7}, {"dissociative attachment": "e⁻ + Ru(MeCp) → Ru⁻ + MeCp", "eV": {"ωB97M-V": 2.31, "PBE0-D3(BJ)": 2.25, "r²SCAN-D4": 2.23, "B2GP-PLYP-D3(BJ)": 2.55, "CCSD(T)": 2.37}, "agreement": "They agree on its sign, and span 0.32 eV (14% of ωB97M-V's).", "of_which_eV": {"zero-point": -0.08, "spin–orbit": -0.02}, "dissociation_energy_of_Ru(MeCp)⁻_into_these_in_ωB97M-V_eV": 2.67}, {"dissociative attachment": "e⁻ + Ru(MeCp) → Ru + MeCp⁻", "eV": {"ωB97M-V": 1.65, "PBE0-D3(BJ)": 1.48, "r²SCAN-D4": 1.57, "B2GP-PLYP-D3(BJ)": 1.76, "CCSD(T)": 1.75}, "agreement": "They agree on its sign, and span 0.28 eV (17% of ωB97M-V's).", "of_which_eV": {"zero-point": -0.1, "spin–orbit": -0.01}, "dissociation_energy_of_Ru(MeCp)⁻_into_these_in_ωB97M-V_eV": 2.02}, {"ion pair": "e⁻ + Ru(MeCp) → Ru⁺ + MeCp⁻ + e⁻", "eV": {"ωB97M-V": 8.53, "PBE0-D3(BJ)": 8.79, "r²SCAN-D4": 9.08, "B2GP-PLYP-D3(BJ)": 8.91, "CCSD(T)": 8.96}, "agreement": "They agree on its sign, and span 0.55 eV (6% of ωB97M-V's).", "of_which_eV": {"zero-point": -0.1, "spin–orbit": -0.16}}]}], "notes": ["In ωB97M-V the lowest dissociative ionisation here is e⁻ + Ru(MeCp) → Ru⁺ + MeCp + 2 e⁻, at 10.14 eV. It's the lowest in the other methods too.", "In ωB97M-V the lowest dissociative attachment here is e⁻ + Ru(MeCp) → Ru + MeCp⁻, at 1.65 eV. It's the lowest in the other methods too."]}, "structures": [{"species": "Ru(MeCp)", "spin": "doublet", "⟨S²⟩_in_ωB97M-V": 0.76, "spins_relaxed": ["doublet", "quartet"], "electronic_energies_of_other_low_spins_over_this_one_eV": {"quartet": {"ωB97M-V": 0.3, "PBE0-D3(BJ)": 0.32, "r²SCAN-D4": 0.35, "B2GP-PLYP-D3(BJ)": 0.53}}, "in_ωB97X-D3(BJ)": {"parts": [{"part": "Ru", "count": 1, "Hirshfeld_charge_e": 0.23, "Hirshfeld_spin": 0.87}, {"part": "MeCp", "count": 1, "distances_Å": {"Ru–C": [2.09, 2.124, 2.124, 2.168, 2.168]}, "Hirshfeld_charge_e": -0.23, "Hirshfeld_spin": 0.13}], "zero_point_energy_eV": 3.015, "atoms_Å": "Ru 0.000 0.000 0.000; C -1.953 0.921 -0.188; C -1.069 1.659 0.689; C -0.670 3.096 0.512; C -0.765 0.842 1.845; C -1.324 -0.445 1.600; C -2.058 -0.396 0.344; H -2.432 1.306 -1.088; H 0.303 3.296 0.986; H -0.596 3.356 -0.555; H -1.414 3.769 0.972; H -0.204 1.158 2.724; H -1.267 -1.309 2.262; H -2.636 -1.218 -0.081"}}, {"species": "Ru(MeCp)⁺", "spin": "singlet", "spins_relaxed": ["singlet", "triplet", "quintet"], "starts_relaxed": {"by the learned potential": 26, "by DFT": 4}, "in_ωB97X-D3(BJ)": {"parts": [{"part": "Ru", "count": 1, "Hirshfeld_charge_e": 0.61}, {"part": "MeCp", "count": 1, "distances_Å": {"Ru–C": [2.087, 2.087, 2.091, 2.091, 2.099]}, "Hirshfeld_charge_e": 0.39}], "zero_point_energy_eV": 3.098, "atoms_Å": "Ru 0.000 0.000 0.000; C 1.648 1.178 -0.506; C 0.515 2.022 -0.227; C -0.131 2.983 -1.172; C 0.113 1.752 1.129; C 0.989 0.759 1.678; C 1.941 0.403 0.665; H 2.173 1.119 -1.460; H -1.201 3.104 -0.950; H -0.011 2.659 -2.216; H 0.348 3.971 -1.069; H -0.736 2.209 1.640; H 0.927 0.328 2.679; H 2.730 -0.345 0.760"}}, {"species": "Ru(MeCp)⁻", "spin": "triplet", "⟨S²⟩_in_ωB97M-V": 2.01, "spins_relaxed": ["singlet", "triplet", "quintet"], "electronic_energies_of_other_low_spins_over_this_one_eV": {"quintet": {"ωB97M-V": -0.05, "PBE0-D3(BJ)": 0.03, "r²SCAN-D4": 0.04, "B2GP-PLYP-D3(BJ)": 0.21}, "singlet": {"ωB97M-V": 0.17, "PBE0-D3(BJ)": 0.22, "r²SCAN-D4": 0.23, "B2GP-PLYP-D3(BJ)": 0.25, "note": "This is a mixture of spins (⟨S²⟩ is 1.01 in ωB97M-V), so the pure singlet's gap may differ much. It's probably about twice as large."}}, "starts_relaxed": {"by the learned potential": 42, "by DFT": 6}, "in_ωB97X-D3(BJ)": {"parts": [{"part": "Ru", "count": 1, "Hirshfeld_charge_e": -0.38, "Hirshfeld_spin": 1.77}, {"part": "MeCp", "count": 1, "distances_Å": {"Ru–C": [2.098, 2.139, 2.139, 2.181, 2.181]}, "Hirshfeld_charge_e": -0.62, "Hirshfeld_spin": 0.23}], "zero_point_energy_eV": 2.985, "atoms_Å": "Ru 0.000 0.000 0.000; C -1.964 0.933 -0.166; C -1.061 1.674 0.688; C -0.653 3.105 0.487; C -0.753 0.872 1.851; C -1.323 -0.416 1.628; C -2.070 -0.378 0.383; H -2.436 1.305 -1.076; H 0.334 3.293 0.938; H -0.581 3.340 -0.587; H -1.380 3.802 0.944; H -0.162 1.189 2.711; H -1.248 -1.278 2.293; H -2.644 -1.207 -0.034"}}], "notes_on_the_results": {"doubts": ["ωB97M-V is 0.48 eV from CCSD(T) for e⁻ + Ru(MeCp) → Ru⁺ + MeCp + 2 e⁻ (and over 0.35 eV for 1 more threshold), so the main value is unsure.", "CCSD(T) is unsure, since its triples move it by 0.89 eV for e⁻ + Ru(MeCp) → Ru⁺ + MeCp + 2 e⁻ (and over 0.6 eV for 4 more thresholds).", "The methods disagree on the spin of Ru(MeCp)⁻: the quintet is lower in ωB97M-V, by up to 0.05 eV. The relaxed Ru(MeCp)⁻ is taken as the triplet in every method.", "The methods disagree on the spin of MeCp⁺: the singlet is lower in ωB97M-V, by up to 0.04 eV. The relaxed MeCp⁺ is taken as the triplet in every method."]}, "run_times": ["ωB97X-D3(BJ) relaxations of a neutral species, with its vibrations, and its single points in four functionals and with spin–orbit coupling, and its ions at that structure, its Hartree–Fock orbitals and its dipole in small fields, in PySCF (14 atoms): 1,453 s on 8 vCPUs (AMD EPYC).", "CCSD(T) in a quadruple-zeta basis, in PySCF, 6 runs (14 atoms): 531 to 5,588 s each on 32 vCPUs (AMD EPYC, Intel Xeon).", "search over the ions' shapes, conformers and spins, with the learned potential OrbMol-v2, 2 runs (13 to 14 atoms): 58 to 146 s each on 4 vCPUs (AMD EPYC).", "ωB97X-D3(BJ) relaxations of a cation, with its vibrations, and its single points in four functionals and with spin–orbit coupling, in PySCF (14 atoms): 474 s on 8 vCPUs (AMD EPYC).", "ωB97X-D3(BJ) relaxations of an anion, with its vibrations, and its single points in four functionals and with spin–orbit coupling, in PySCF (14 atoms): 1,745 s on 8 vCPUs (Intel Xeon).", "ωB97X-D3(BJ) relaxations of a neutral species, with its vibrations, and its single points in four functionals and with spin–orbit coupling, and its ions at that structure, its Hartree–Fock orbitals and its dipole in small fields, in PySCF, 2 runs (1 to 13 atoms): 232 to 669 s each on 4 vCPUs (AMD EPYC).", "CCSD(T) in a quadruple-zeta basis, in PySCF, 3 runs (1 atoms): 30 to 47 s each on 4 vCPUs (AMD EPYC).", "ωB97X-D3(BJ) relaxations of a cation, with its vibrations, and its single points in four functionals and with spin–orbit coupling, in PySCF, 2 runs (1 to 13 atoms): 106 to 481 s each on 4 vCPUs (AMD EPYC).", "ωB97X-D3(BJ) relaxations of an anion, with its vibrations, and its single points in four functionals and with spin–orbit coupling, in PySCF, 2 runs (1 to 13 atoms): 84 to 534 s each on 4 vCPUs (AMD EPYC).", "CCSD(T) in a quadruple-zeta basis, in PySCF, 6 runs (13 atoms): 183 to 767 s each on 8 vCPUs (AMD EPYC)."]}